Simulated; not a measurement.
{"formula": "W5RuIr4", "space_group": "P4/mmm", "property": "orbital make-up of the electronic states", "method": {"name": "r²SCAN, with Löwdin's projections of the states", "program": "our DFT code", "known_error": "In our tests on 61 crystals, our DFT code and VASP agreed within 0.05 eV on a centre and 1 point on a share nine times in ten, but another choice of orbitals often changes a share by 10 to 60% of itself, and typically moves a centre by 0.1 eV, or by 0.3 for an early metal's d and 0.7 for a metal's p."}, "notes": ["Our DFT code projects the states on free atoms' orbitals, made orthogonal by Löwdin's method, and our own script averages over energy, so counts and shares are approximate.", "A shell's centre is the mean energy of the middle 80% of its filled states, over all its element's atoms, and its marks are the means around their 10% and 90% points. Its count includes its share of the bonds, so a formally empty shell has one too.", "Energies are from the Fermi level, and states are counted down to −12 eV, or −17 for W 5d. A shell may have gaps between its marks, so its centre is a mean and needn't be a level. Weight in a distant band can pull a mark far out, and the centre too.", "Densities of states are of both spins, and are converged to about 5%, except beside narrow peaks and in dips. Those at the Fermi level are averaged over about 0.1 eV, so beside a steep edge they take in its tail.", "The rest of the states lies in shells that aren't named, such as most elements' outer s, or in no orbital, as between the atoms. Most metals' empty p shells aren't projected on, so their neighbours' counts and shares take in part of that weight.", "These states are calculated without spin–orbit coupling, which would split Ir 5d and W 5d."], "values": {"filled_shells": {"W 5d": {"electrons_per_atom": 4.9, "centre_eV": -3.19, "lower_mark_eV": -6.2, "upper_mark_eV": -0.7}, "Ru 4d": {"electrons_per_atom": 7.2, "centre_eV": -2.75, "lower_mark_eV": -5.1, "upper_mark_eV": -0.7}, "Ir 5d": {"electrons_per_atom": 7.8, "centre_eV": -3.72, "lower_mark_eV": -6.2, "upper_mark_eV": -1.2}}, "states_at_the_fermi_level_per_eV_per_atom": 0.51, "mean_states_per_eV_per_atom_in_ranges_from_the_fermi_level": {"−1.5 to 0 eV": 0.89, "−0.3 to 0 eV": 0.63, "0 to 0.3 eV": 0.47, "0 to 1.5 eV": 0.62}, "shares_at_the_fermi_level_percent": {"W 5d": 52, "Ir 5d": 23, "Ru 4d": 15, "the rest": 11}, "states_at_the_fermi_level_per_eV_per_atom_of_its_element": {"W 5d": 0.53, "Ru 4d": 0.77, "Ir 5d": 0.29}}, "structure": {"cell": {"a": 2.762, "c": 19.467}, "sites": [["W", "1a", 0, 0, 0], ["W", "2g", 0, 0, 0.2007], ["W", "2g", 0, 0, 0.4017], ["Ru", "1d", 0.5, 0.5, 0.5], ["Ir", "2h", 0.5, 0.5, 0.1003], ["Ir", "2h", 0.5, 0.5, 0.3001]], "relaxed_in": "r²SCAN", "starting_structure": "a calculated one from the Alexandria database"}, "ground_state": {"method": "r²SCAN", "program": "our DFT code", "energy_above_hull_meV_per_atom": 44, "magnetic_order": "none"}, "notes_on_the_results": {"notes": ["Within 1.5 eV of the Fermi level the density of states, per eV and atom and averaged over about 0.1 eV, is highest (1.11) at the lower end of that range. Within 1.5 eV of the Fermi level it is lowest (0.38) at +0.45 eV."]}, "run_times": {"this_property": ["Our DFT code, r²SCAN single point with density of states (10 atoms, 507 k-points, 2,304-point k-mesh for the density of states): 19 s on 16 vCPUs (AMD EPYC)."]}}